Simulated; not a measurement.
{"formula": "SiS2", "space_group": "Ibam", "property": "relaxed structure and ground state", "method": {"name": "r²SCAN+D4", "program": "dft", "in_general": "The crystal is relaxed with density functional theory in a plane-wave PAW code, using r²SCAN+D4, with spin. That is r²SCAN, a meta-GGA functional, with the D4 correction for dispersion forces. DFT starts from a learned potential's guess (PET-MAD or PET-OMat) where that lies near the starting structure, and from the starting structure too where the guess goes far. A few collinear magnetic orders are tried wherever a moment survives, and the relaxation keeps the starting symmetry unless such an order lowers it. All this is at 0 K, for perfectly ordered crystals, without zero-point energy, spin–orbit coupling or a Hubbard U. D4 adds an attraction between pairs of atoms, whose strength goes by their elements, their numbers of neighbours and their estimated charges, and a term for triples. For many elements the pairs' strength can change abruptly with the number of neighbours, which put steps of up to 40 meV per atom in the energies of their measured crystals as we scaled the cells. Such steps turned up with Be, Na, Mg, K, Ca, Cr, Mn, Fe, Co, Ni, Rb, Sr, Tc, Ru, Pd, In, Sn, Cs, Ba, Eu, Re, Os, Tl and Pb, though seldom with some of them. Smaller ones, of up to about 7 meV per atom, also turned up with some of the other elements, most often Mo and W."}, "structure": {"cell": {"a": 5.54, "b": 9.651, "c": 5.523}, "sites": [["Si", "4a", 0, 0, 0.25], ["S", "8j", 0.2099, 0.1174, 0]], "relaxed_in": "r²SCAN+D4", "starting_structure": "a measured one from the Crystallography Open Database", "before_relaxation": {"space_group": "Ibam", "cell": {"a": 5.6, "b": 9.55, "c": 5.53}, "sites": [["Si", "4a", 0, 0, 0.25], ["S", "8j", 0.208, 0.119, 0]]}}, "values": {"volume_Å3_per_atom": 24.6, "density_g_per_cm3": 2.07, "formation_energy_eV_per_atom": -0.753, "band_gap_eV": 3.16, "least_direct_gap_eV": 3.51, "magnetic_order": "none"}, "measured": ["Measured at an unlisted temperature: a = 5.600 Å, b = 9.550 Å and c = 5.530 Å (Zintl and Loosen, Zeitschrift für Physikalische Chemie, 1935; COD 1010272). Cells that old were often given in kX units, and so may be 0.2% too short. The relaxed volume is 0.1% smaller. In the measured cell, the relaxed fractional coordinates put every atom within 0.02 Å of its measured place."], "notes_on_the_results": {"notes": ["Relaxed SiS₂: space group Ibam, 6 atoms in the primitive cell, 24.60 Å³ per atom, 2.07 g/cm³", "Neighbours: Si has 4 S at 2.13 Å [SiS₄ tetrahedron, angles 99 to 116°]. S has 2 Si at 2.13 Å (81° apart). The shortest Si–Si distance is 2.76 Å.", "The strongest bonds, judged by their lengths, form chains, and the shortest contact between those is S–S at 3.77 Å.", "Formation energy: −0.753 eV per atom, from Si (space group Fd-3m) and orthorhombic S₈ (space group Fddd).", "Magnetism: no moments survive from a start with parallel spins.", "Band gap (r²SCAN+D4): 3.16 eV, indirect, from a point near k = (0.54, 0, 0) to a point near k = (0, 1, 0.2). The least direct gap is 3.51 eV, at the zone-boundary point k = (0, 1, 0). Here k is in the reciprocal axes of the conventional cell."]}, "run_times": {"this_calculation": ["r²SCAN+D4 single point (6 atoms, 72 k-points, spin-polarised): 3 s on 4 vCPUs (Intel Xeon 6975P-C).", "r²SCAN+D4 relaxation, 2 runs (6 atoms): 5 s (72 k-points, 9 steps) and 7 s (245 k-points, 2 steps) on 4 vCPUs (Intel Xeon 6975P-C).", "r²SCAN+D4 single point with band energies, 2 runs (6 atoms, 72 k-points): 9 s (bands at 92 k-points) and 10 s (bands at 18 k-points) on 4 vCPUs.", "Together these used 2.3 vCPU-minutes."]}}